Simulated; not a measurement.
{"what": "the O 1s XPS line, atom by atom", "series": ["the O 1s line in this stack, by the atom's bonds and depth, with typical atoms of the commonest and the most unlike bondings", "the core lines of monoclinic HfO₂(010) between electrodes, by the electrode", "the O 1s line of O in each bonding at an interface, from that of the monoclinic HfO₂(010) there, by the stack"], "stack": "monoclinic HfO₂(010) between W(110) electrodes with 5.6 more O per nm²", "model": "The clean cell has 255 atoms and an area of 107 Å², with sides of 10.6 and 10.2 Å. It repeats the electrode and the oxide with no vacuum, so it's a shorted capacitor with two interfaces, whose outer planes of metal are 21.5 Å apart. The electrode is 5 atomic planes of bcc W(110). It's strained by +1.9% and −1.6% in the plane, to fit the oxide, which has r²SCAN's lattice. The oxide has 6 O atoms beyond its formula for each interface. From interface 1 to 2, its planes of 8 cations have 14, 16, 16, 16, 16, 16, 16 and 14 O atoms before, between and after them. The learned potential PET-MAD annealed its faces from 2200 K, with springs that kept the electrode whole and the layers from mixing. r²SCAN took the lowest of 3 such stacks, tried 28 local disturbances on it (none of the last round lowered it by over 0.06 eV), and relaxed its atoms and period. It is one model, and a real interface has many structures.", "method": "XPS binding energies by ΔSCF in VASP 6.6.1, with plane waves to 420 eV and PAW potentials, in the meta-GGA r²SCAN, the meta-GGA LAK and the GGA PBEsol, each self-consistent. A binding energy is the total energy with one core electron taken from one atom, less the ground state's, with the atoms held. The valence electrons relax about the hole. The hole is spherical and has no spin, and the other core electrons are frozen, so there are no multiplets, spin–orbit splittings, satellites or widths. The structures were relaxed beforehand in our DFT code's r²SCAN. The runs have the one k-point (¼, ¼, 0), 0.2 eV of Gaussian smearing and no spin. The electron goes to the Fermi level, so the cell stays neutral. The hole's periodic images are removed by this study's own model of a Gaussian charge between grounded plates, with the oxide's calculated optical permittivity. The metal's electrons screen the hole, partly on its own atom, whose gain is counted in the bands within about 1 eV of the Fermi level. Holes are made only in the metal and within about 5.5 Å of it, since in so small a cell a further one and its images can pull the oxide's conduction band down to the Fermi level. The PAW files are Hf_sv_GW, O and W_sv_GW. Where mixing didn't settle, a run went on by direct minimisation, and any error from FEXCP is that first try's.", "known_errors": "Against measurements, this study's HSE06 values (r²SCAN's at metals) were off on average by 0.32 eV (28.4%) in 55 shifts of atoms at interfaces or defects (with the right sign in 50 of the 51 of 0.3 eV or more), 0.33 eV (12.1%) in 16 shifts between layers (with the right sign in 16 of the 16 of 0.3 eV or more) and 0.42 eV (42% of a typical shift of 1 eV) in 38 lines counted from another element's or from a metal's Fermi level. Our marks are 25% with nine right signs in ten for each of the first two groups, and 0.5 eV for the third. By those, the first misses. Without GeO₂'s values, whose miss led us to change Ge's PAW file, the first group was 0.29 eV (26.6%) off, and the first misses. 49 more measured values have no calculated one. A measured peak's assignment to a bonding is itself often inferred, and some were measured on another shell, as Ga's and Ge's 3d. Of the shifts in the first two groups, O's 12 were 0.50 eV (32.1%) off. As a test of the frozen core, HSE06's shifts between gas molecules were set against all-electron ΔSCF in PySCF: O 1s was, on average over 15 shifts, 0.02 eV (1%) off. The oxide's binding energies include this model's interface dipole, and are probably too high: against 18 measurements, such stacks' barriers for electrons in our DFT code's HSE06 were 0.8 eV off on average (25%) with oxidised interfaces and 1.3 eV (42%) with stoichiometric ones, mostly too low. In r²SCAN, in two stacks on Ru, a 4 × 4 mesh of k-points lowered the metal's line by 0.12 to 0.13 eV, which can be most of a metal atom's shift, and six of the oxide's by up to 0.06 eV (6% of a shift of 1 eV). In four stacks, twice the area moved eight of the oxide's lines by −0.07 to +0.12 eV. It raised most those whose hole draws part of an electron into the oxide, as happens where the barrier is low. ", "conventions": "A shift is positive where the binding energy is higher, and counts from a layer's mean line in the clean stack: O 1s from that of the monoclinic HfO₂(010). A mean line is that of the layer's regular inner atoms, with their mean initial state and the mean screening of up to three of them. In the oxide they are those 3 to 5.5 Å from the metal, which screens them more than it would a thick film, and so unevenly that this zero is uncertain by a few tenths of an eV. A shift's initial-state part is that of the core's Kohn–Sham level in the ground state, and its final-state part is the rest, which comes from how the hole is screened. Each binding energy is calculated as a difference from the same line in a gas, and put on an absolute scale by the measured O 1s at 539.9 eV in H₂O (as given in Huang, J. Chem. Theory Comput., 20, 7990, 2024). A shift uses no measured value. Bader charges are our DFT code's, in r²SCAN, without the hole. Atoms keep their numbers in the clean stack. A depth counts from the plane that divides two layers, which an interface's own atoms can lie on either side of.", "mean_lines": [{"line": "O 1s", "layer": "monoclinic HfO₂(010)", "inner_atoms": 32, "of_which_a_hole_counts_in_the_mean": 3, "shift_eV": "the zero", "O 1s binding energy from the Fermi level, eV": {"r²SCAN": 531.06, "LAK": 531.03, "PBEsol": 531.15}, "standard_deviation_of_their_initial_state_shifts_in_PBEsol_eV": 0.31, "part of the line that is screening by the other layers, in the continuum model, eV": -0.27}], "atoms_with_a_hole": [{"atom": "O77", "place": "1.2 Å outside the electrode's outer plane at interface 1", "bonds_angstrom": {"W73": 2.058, "Hf87": 2.064, "W72": 2.195, "W61": 2.228}, "bader_charge": -1.29, "O 1s shift, eV": {"r²SCAN": 0.31, "LAK": 0.26, "PBEsol": 0.43}, "parts_of_PBEsol's_shift_eV": {"initial_state": 1.03, "final_state": -0.6}, "O 1s binding energy from the Fermi level, eV": {"r²SCAN": 531.37, "LAK": 531.29, "PBEsol": 531.59}}, {"atom": "O80", "place": "1.5 Å into the monoclinic HfO₂(010) from the electrode's outer plane at interface 1", "bonds_angstrom": {"W64": 2.206, "Hf86": 2.289, "W71": 2.32, "Hf88": 2.363, "W68": 2.396}, "bader_charge": -1.33, "O 1s shift, eV": {"r²SCAN": 0.16, "LAK": 0.13, "PBEsol": 0.25}, "parts_of_PBEsol's_shift_eV": {"initial_state": 1.12, "final_state": -0.87}, "O 1s binding energy from the Fermi level, eV": {"r²SCAN": 531.22, "LAK": 531.16, "PBEsol": 531.4}, "its_gain_of_electrons_with_the_hole_in_r²SCAN": 0.0}, {"atom": "O83", "place": "1.8 Å into the monoclinic HfO₂(010) from the electrode's outer plane at interface 1", "bonds_angstrom": {"Hf85": 2.087, "W63": 2.165, "Hf91": 2.205, "W62": 2.231}, "bader_charge": -1.32, "O 1s shift, eV": {"r²SCAN": -0.1, "LAK": -0.17, "PBEsol": 0.03}, "parts_of_PBEsol's_shift_eV": {"initial_state": 0.61, "final_state": -0.58}, "O 1s binding energy from the Fermi level, eV": {"r²SCAN": 530.96, "LAK": 530.86, "PBEsol": 531.19}, "its_gain_of_electrons_with_the_hole_in_r²SCAN": -0.02}, {"atom": "O78", "place": "1.9 Å into the monoclinic HfO₂(010) from the electrode's outer plane at interface 1", "bonds_angstrom": {"Hf90": 2.021, "W70": 2.049, "Hf84": 2.05}, "bond_angles_degrees": [101, 112, 143], "bader_charge": -1.31, "O 1s shift, eV": {"r²SCAN": -0.26, "LAK": -0.31, "PBEsol": -0.17}, "parts_of_PBEsol's_shift_eV": {"initial_state": 0.3, "final_state": -0.47}, "O 1s binding energy from the Fermi level, eV": {"r²SCAN": 530.8, "LAK": 530.71, "PBEsol": 530.98}, "its_gain_of_electrons_with_the_hole_in_r²SCAN": -0.03}, {"atom": "O100", "place": "4.4 Å into the monoclinic HfO₂(010) from the electrode's outer plane at interface 1", "bonds_angstrom": {"Hf112": 2.12, "Hf90": 2.122, "Hf111": 2.248, "Hf85": 2.252}, "bader_charge": -1.37, "O 1s shift, eV": {"r²SCAN": 0.36, "LAK": 0.35, "PBEsol": 0.36}, "parts_of_PBEsol's_shift_eV": {"initial_state": 0.35, "final_state": 0.01}, "O 1s binding energy from the Fermi level, eV": {"r²SCAN": 531.42, "LAK": 531.38, "PBEsol": 531.52}, "its_gain_of_electrons_with_the_hole_in_r²SCAN": 0.0}, {"atom": "O107", "place": "4.6 Å into the monoclinic HfO₂(010) from the electrode's outer plane at interface 1", "bonds_angstrom": {"Hf115": 2.057, "Hf91": 2.128, "Hf111": 2.145}, "bond_angles_degrees": [103, 106, 150], "bader_charge": -1.35, "O 1s shift, eV": {"r²SCAN": -0.25, "LAK": -0.24, "PBEsol": -0.26}, "parts_of_PBEsol's_shift_eV": {"initial_state": -0.26, "final_state": 0.0}, "O 1s binding energy from the Fermi level, eV": {"r²SCAN": 530.81, "LAK": 530.79, "PBEsol": 530.9}, "its_gain_of_electrons_with_the_hole_in_r²SCAN": 0.0}, {"atom": "O217", "place": "4.3 Å into the monoclinic HfO₂(010) from the electrode's outer plane at interface 2", "bonds_angstrom": {"Hf230": 2.064, "Hf204": 2.15, "Hf211": 2.177, "Hf233": 2.571}, "bader_charge": -1.36, "O 1s shift, eV": {"r²SCAN": 0.02, "LAK": 0.0, "PBEsol": 0.04}, "parts_of_PBEsol's_shift_eV": {"initial_state": 0.06, "final_state": -0.02}, "O 1s binding energy from the Fermi level, eV": {"r²SCAN": 531.08, "LAK": 531.03, "PBEsol": 531.2}, "its_gain_of_electrons_with_the_hole_in_r²SCAN": 0.0}, {"atom": "O236", "place": "1.9 Å into the monoclinic HfO₂(010) from the electrode's outer plane at interface 2", "bonds_angstrom": {"Hf231": 1.997, "W12": 2.008, "Hf233": 2.058}, "bond_angles_degrees": [108, 115, 138], "bader_charge": -1.29, "O 1s shift, eV": {"r²SCAN": -0.65, "LAK": -0.73, "PBEsol": -0.53}, "parts_of_PBEsol's_shift_eV": {"initial_state": -0.14, "final_state": -0.39}, "O 1s binding energy from the Fermi level, eV": {"r²SCAN": 530.4, "LAK": 530.29, "PBEsol": 530.62}, "its_gain_of_electrons_with_the_hole_in_r²SCAN": -0.04}], "agreement_of_the_functionals_on_those_shifts": {"margin": 0.1, "all methods": {"on_each_atom's_sign": {"agree": 6, "disagree": 0, "too_close_to_tell": 2}, "on_each_pair's_order": {"agree": 24, "disagree": 0, "too_close_to_tell": 4}}, "LAK against r²SCAN": {"on_each_atom's_sign": {"agree": 6, "disagree": 0, "too_close_to_tell": 2}, "on_each_pair's_order": {"agree": 25, "disagree": 0, "too_close_to_tell": 3}, "mean_difference": -0.0375, "mean_absolute_difference_as_percent_of_the_mean_size": 15.2, "mean_absolute_difference_in_changes_between_atoms_as_percent_of_their_mean_size": 9.2}, "PBEsol against r²SCAN": {"on_each_atom's_sign": {"agree": 6, "disagree": 0, "too_close_to_tell": 2}, "on_each_pair's_order": {"agree": 25, "disagree": 0, "too_close_to_tell": 3}, "mean_difference": 0.07, "mean_absolute_difference_as_percent_of_the_mean_size": 27.5, "mean_absolute_difference_in_changes_between_atoms_as_percent_of_their_mean_size": 16.7}}, "PBEsol's initial-state shifts of all the O atoms, with no hole": [{"layer": "monoclinic HfO₂(010)", "bonded_to": "three Hf", "atoms": 48, "mean_eV": -0.23, "range_eV": [-0.59, 0.07]}, {"layer": "monoclinic HfO₂(010)", "bonded_to": "four Hf", "atoms": 48, "mean_eV": 0.25, "range_eV": [-0.02, 0.59]}, {"layer": "monoclinic HfO₂(010)", "bonded_to": "two Hf and one W", "atoms": 8, "mean_eV": -0.08, "range_eV": [-0.4, 0.3]}, {"layer": "monoclinic HfO₂(010)", "bonded_to": "two Hf and two W", "atoms": 13, "mean_eV": 0.5, "range_eV": [0.14, 0.79]}, {"layer": "monoclinic HfO₂(010)", "bonded_to": "three W and two Hf", "atoms": 1, "mean_eV": 1.12}, {"layer": "monoclinic HfO₂(010)", "bonded_to": "two W and one Hf", "atoms": 1, "mean_eV": 0.6}, {"layer": "monoclinic HfO₂(010)", "bonded_to": "three W and one Hf", "atoms": 5, "mean_eV": 1.0, "range_eV": [0.85, 1.12]}], "median minutes for one hole on 32 CPUs, with each functional starting from the last one's orbitals": {"PBEsol": 21.2, "r²SCAN": 8.4, "LAK": 16.6}, "run_times": ["single points of the ground state in VASP, in PBEsol, then r²SCAN, then LAK (255 atoms): 2,667 s on 32 vCPUs (AMD EPYC).", "single points with a core hole in VASP, in PBEsol, then r²SCAN, then LAK, 8 runs (255 atoms): 2,270 to 7,271 s each on 32 vCPUs (AMD EPYC, Intel Xeon)."]}